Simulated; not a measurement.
{"formula": "Rb3TaPo2S2", "space_group": "Fmm2", "property": "relaxed structure and formation energy", "method": {"name": "r²SCAN+rVV10", "program": "our DFT code", "known_error": "On compounds with a large volume per atom in our tests, it missed measured formation enthalpies by 0.06 eV per atom and volumes by 1.7% on average."}, "notes": ["A learned potential took the relaxation's first steps, and DFT finished it. No distortion of lower symmetry was looked for, except any that an order of spins or orbitals brings, so the crystal may be unstable against one.", "The values with spin–orbit coupling rest on a further run, with no atom moved. All the others leave it out. In our tests on six compounds, our DFT code and VASP differed by 0.01 eV per atom on average in the coupling's effect on the formation energy.", "The hull is built from a list of measured and predicted phases of these elements, in the same method. Most of those were relaxed by a learned potential and then loosely by DFT, which in a few left the potential's cell as it was.", "In our tests the cohesive energies of 22 transition metals missed by 0.4 eV per atom on average, and a compound carries its elements' errors in proportion.", "Without spin–orbit coupling, which lowers free atoms of Tl, Pb, Bi and Po, the cohesive energy is too high.", "The density takes Po's mass number as 209.", "A label such as Rb1 counts that element's sites, in the structure's order.", "Our list of phases has no other structure of this formula, so none was compared.", "Nearly all the compounds of Po from which the hull is built are copies of like elements' compounds, so a missing competing phase is likelier than usual.", "Polonium has no stable isotope, so this crystal is radioactive.", "Without spin–orbit coupling, the gap in r²SCAN+rVV10 of a compound of Pb, Bi or Po can be far wider than the real one, as it is in PbTe and Bi₂Te₃.", "With spin–orbit coupling a gap in r²SCAN+rVV10 is usually too narrow, so it needn't be nearer the real one than the gap without."], "structure": {"cell": {"a": 11.489, "b": 12.315, "c": 8.828}, "sites": [["Rb", "4a", 0, 0, 0], ["Rb", "8b", 0.25, 0.25, 0.1102], ["Ta", "4a", 0, 0, 0.5337], ["Po", "8c", 0, 0.1836, 0.3579], ["S", "8d", 0.1591, 0, 0.681]], "relaxed_in": "r²SCAN+rVV10", "before_relaxation": {"source": "a guess, made by putting other elements into another crystal's structure, with its cell estimated from like compounds, by learned potentials and a fit to DFT's volumes", "space_group": "Fmm2", "cell": {"a": 11.377, "b": 12.676, "c": 8.883}, "sites": [["Rb", "4a", 0, 0, 0], ["Rb", "8b", 0.25, 0.25, 0.1143], ["Ta", "4a", 0, 0, 0.5327], ["Po", "8c", 0, 0.1777, 0.3601], ["S", "8d", 0.1613, 0, 0.6798]]}}, "values": {"formation_energy_eV_per_atom": -1.082, "energy_above_hull_meV_per_atom": 80, "cohesive_energy_eV_per_atom": 3.82, "band_gap_eV": 1.79, "gap_is_direct": true, "least_direct_gap_eV": 1.79, "density_g_per_cm3": 4.89, "volume_Å3_per_atom": 39.04, "magnetic_order": "none", "formation_energy_with_spin_orbit_eV_per_atom": -1.041, "band_gap_with_spin_orbit_eV": 1.44, "least_direct_gap_with_spin_orbit_eV": 1.5, "dimensions_of_bonding": 3, "is_polar": true, "nearest_neighbours_Å": {"Ta–S": 2.24, "Ta–Po": 2.74, "Rb–S": 3.31}, "neighbours": {"Rb1": "2 S at 3.36 Å (66° apart) [2 more S at 4.23 Å]", "Rb2": "2 S at 3.31 Å (158° apart)", "Ta": "2 S at 2.24 Å (109° apart) and 2 Po at 2.74 Å", "Po": "1 Ta at 2.74 Å", "S": "1 Ta at 2.24 Å and 3 Rb (2 at 3.31 and 1 at 3.36 Å)"}, "shortest_distances_of_other_pairs_Å": {"Rb–Po": 3.7}, "lowest_mixture_of_other_formulas": [{"formula": "Rb2Ta3S6", "space_group": "Cmc2_1", "share_of_atoms": 0.458, "formation_energy_eV_per_atom": -1.418, "structure_is_by_analogy": true}, {"formula": "RbPo", "space_group": "Pbam", "share_of_atoms": 0.375, "formation_energy_eV_per_atom": -0.9, "structure_is_by_analogy": true}, {"formula": "Rb5Po3", "space_group": "I4/mcm", "share_of_atoms": 0.167, "formation_energy_eV_per_atom": -1.044, "structure_is_by_analogy": true}], "energy_above_that_mixture_meV_per_atom": 80}, "notes_on_the_results": {"notes": ["The strongest bonds, judged by their lengths, form a three-dimensional network only if contacts that aren't among the listed neighbours are counted too, of which the shortest is Rb–Po at 3.70 Å.", "The formation energy is relative to bcc Rb, bcc Ta, simple cubic Po and orthorhombic S₈.", "The relaxed crystal is itself among the listed phases, one built by analogy with a form of Rb₃TaTe₂S₂.", "No moments survive from a start with parallel spins.", "The band gap is direct, at the zone-boundary point k = (0, 0, 1). Here k is in the reciprocal axes of the conventional cell."]}, "run_times": {"relaxation_and_ground_state": ["The learned potential PET-MAD, first guess at the structure, which DFT may not use (8 atoms): 12 s on 4 vCPUs (Intel Xeon).", "Our DFT code, r²SCAN+rVV10 single point, 2 runs (8 atoms): 30 s (3×3×3 k-mesh) and 88 s (32 k-points, spin-polarised) on 4 vCPUs (Intel Xeon).", "Our DFT code, r²SCAN+rVV10 relaxation (8 atoms, 32 k-points, 16 steps): 4.0 min on 4 vCPUs (Intel Xeon).", "Our DFT code, r²SCAN+rVV10 relaxation (8 atoms, 5×5×5 k-mesh, 2 steps): 18 s on 16 vCPUs (Intel Xeon).", "Our DFT code, r²SCAN+rVV10 single point with band energies, 2 runs (8 atoms, 32 k-points): 33 s (bands at 4 k-points) and 69 s (bands at 53 k-points) on 4 vCPUs (Intel Xeon).", "Our DFT code, r²SCAN+rVV10+SOC single point with band energies, 2 runs (8 atoms, 3×3×3 k-mesh): 34 s (bands at 9 k-points) and 4.0 min (with a search for the band edges over many further k-points) on 16 vCPUs (Intel Xeon).", "Together these used 1.8 vCPU-hours."]}}